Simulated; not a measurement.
{"guest": "F", "face": "Ir(111)", "about": "F on the face and between the atoms under it. That bears on whether it gathers at the face of a growing film of Ir, or is buried in it. The face was cut from the crystal with a = 3.86 Å.", "coverage": "6 F atoms in the cell, or 10.3 on each nm². One goes under the face while the others stay on their sites.", "method": "Plane-wave PAW DFT in VASP 6.6.1, with its usual datasets at 450 eV. rev-vdW-DF2 made the structures, from the proposals of the learned potential PET-MAD. RPBE, BEEF-vdW and r²SCAN+rVV10 are single points on those, with all lengths scaled to each one's own lattice. The face is an ideal one, in a small cell with no other defect, and energies are electronic unless they say otherwise. The slab is Ir54, 11.1 Å thick with its lowest 18 atoms held, in a cell of 0.58 nm² by 24.6 Å. Its k-mesh is 3×3 for structures and 4×4 shifted for energies, which are extrapolated from a Gaussian smearing of 0.2 eV, and have a dipole correction. The slab's runs have no spin, and each state was tested for a magnet from one start in rev-vdW-DF2. Against rev-vdW-DF2's, lengths are +0.7% in RPBE, +0.6% in BEEF-vdW, -0.4% in r²SCAN+rVV10. A depth is measured from the surface that a ball of radius 4 Å traces as it rolls over the film's nuclei. An atom is on the face where that is negative, shallow down to 2.15 Å, and deep from there to 4.3 Å.", "search": "PET-MAD relaxed 64 layers on the lone atom's sites, and DFT 3 of them. The layer is the lowest whose atoms all stay apart and on the face. The atom that goes under is PET-MAD's most weakly bound, among those whose removal moves no other by over 0.9 Å, if there are any. PET-MAD relaxed 410 starts of that atom, on the face and under it, and found 35 minima that leave the other atoms on their sites. DFT relaxed the lowest few of each zone, and also started in up to three shallow holes where PET-MAD has no minimum. A zone's state is the lowest that ended there. Any structure in which whole planes of the film had slid was set aside, even if lower, since these values are for the unfaulted film. PET-MAD then tried 96 bands between near minima, and 48 pushes of the atom. A top is the highest saddle that DFT converged on the lowest route that was found between two states, and was followed down on both sides. A route may begin at any site on the face whose depth is less than −0.8 Å, since moves along the face are taken to be easier. A lower state or route may exist, and a hop this near the face needn't have the bulk's barrier. Last, as a test, each buried state with a film atom over 0.6 Å off its clean site was shaken at random, by about 0.08 Å an atom, and relaxed again. One such shake can miss an unstable state.", "known_errors": ["Our check against measurements, mostly quoted ones, had only lone atoms in pure metals, with no halogen and only two on a lattice site. It added the interstitials' zero-point energies. For the deepest H's energy against the enthalpy of solution in the bulk, in 14 cases (H), rev-vdW-DF2 was off by a mean 0.11 eV (24% of their mean size), and by 21% in the changes between them, which met our mark. The first figure is 42% in RPBE, 52% in BEEF-vdW and 23% in r²SCAN+rVV10. For the face's state against the deepest, beside the enthalpy of segregation, in 15 cases (C, S, Si and H), rev-vdW-DF2 was off by a mean 0.29 eV (23% of their mean size), and by 56% in the changes between them, which missed our mark. The first figure is 25% in RPBE, 25% in BEEF-vdW and 30% in r²SCAN+rVV10. Those on a lattice site were off by 0.70 eV (50%) and 0.75 eV (79%), against measurements that we had marked beforehand as weak.", "For the barriers against measured ones, most of which are of diffusion in the bulk and were set beside the inner hop's, in 15 cases (C, H, N and O), rev-vdW-DF2 was off by a mean 0.24 eV (18% of their mean size), and by 34% in the changes between them, which missed our mark. The first figure is 17% in RPBE, 19% in BEEF-vdW and 19% in r²SCAN+rVV10.", "In random samples, the differences between a case's states and tops moved by a mean 0.01 eV (1% of their mean size) and at most 0.10 eV, in 174 cases, with two more k-points each way in rev-vdW-DF2. Lone atoms' formation energies then moved by a mean 0.01 eV (1% of their mean size) and at most 0.14 eV, in 171 cases. The Bader charges' grid wasn't tested.", "Our DFT code, a second code with its own datasets, differed on the energies between states and tops by a mean 0.02 eV (1% of their mean size) and at most 0.14 eV, in 122 cases, and in r²SCAN+rVV10 by a mean 0.02 eV (1% of their mean size) and at most 0.15 eV, in 122 cases. It didn't repeat the formation energies.", "On lattice sites, a larger slab moved those differences in rev-vdW-DF2 by a mean 0.11 eV (13% of their mean size) and at most 0.53 eV, in 18 cases, and the formation energies by a mean 0.09 eV (5% of their mean size) and at most 0.59 eV, in 20 cases.", "Between the atoms, a larger slab moved those differences in rev-vdW-DF2 by a mean 0.08 eV (4% of their mean size) and at most 0.37 eV, in 9 cases, and the formation energies by a mean 0.05 eV (4% of their mean size) and at most 0.20 eV, in 9 cases.", "With three times the starts, on the same potential, 1 of 119 states and 1 of 15 tops were new or over 0.05 eV lower."], "states": {"on the face": {"mean_formation_energy_eV": {"from": "HF less ½ H2, in the gas", "rev-vdW-DF2": 0.27, "RPBE": 0.56, "BEEF-vdW": 0.35, "r²SCAN+rVV10": 0.22, "range": "0.34 eV, 97% of their mean size", "signs": "agree"}, "in_rev-vdW-DF2": {"depth_Å": -1.92, "height_over_the_clean_face's_outermost_atoms_Å": 1.94, "nearest_neighbours_Å": {"Ir": [1.92]}, "nearest_other_guest_Å": 2.73, "bader_charge_e": -0.44, "largest_move_of_a_film_atom_Å": 0.07, "strain_energy_of_the_film_without_its_guests_on_the_structures_mesh_eV": 0.17, "wavenumbers_cm-1": "129 171 560", "it_and_its_neighbours_Å": "F 0.00 0.00 1.94; Ir 0.00 -0.05 0.02; F 2.73 -0.09 1.92; F -1.45 -2.50 1.94; F 1.45 -2.50 1.94; F -2.73 -0.09 1.92; F -4.10 2.28 1.92"}}, "shallow": "No minimum was found that leaves the other atoms on their sites. DFT's starts there ended 2 on the face and 1 with a further guest on another site. The lowest structure at that depth, with one of the film's atoms moved by over 1.5 Å, lies +4.53 eV from the state on the face, in rev-vdW-DF2 on the structures' mesh.", "deep": {"energy_over_that_on_the_face_eV": {"rev-vdW-DF2": 6.18, "RPBE": 6.12, "BEEF-vdW": 6.02, "r²SCAN+rVV10": 6.22, "range": "0.20 eV, 3% of their mean size", "signs": "agree"}, "in_rev-vdW-DF2": {"depth_Å": 3.35, "height_over_the_clean_face's_outermost_atoms_Å": -3.43, "nearest_neighbours_Å": {"Ir": [1.99, 2.07, 2.07, 2.08]}, "nearest_other_guest_Å": 5.93, "bader_charge_e": -0.62, "largest_move_of_a_film_atom_Å": 0.75, "strain_energy_of_the_film_without_its_guests_on_the_structures_mesh_eV": 3.58, "wavenumbers_cm-1": "400 409 513", "it_and_its_neighbours_Å": "F 0.00 0.00 -3.43; Ir 0.00 -0.09 -1.44; Ir -1.54 0.89 -4.49; Ir 1.54 0.89 -4.49; Ir 0.00 -1.78 -4.49; F 2.68 1.61 2.04; F -1.41 -0.81 2.27; F 1.41 -0.81 2.27; F -2.67 1.61 2.04; F 0.00 -3.18 2.04"}}}, "barriers": {"rates": "By transition-state theory for one atom, at kT/h over the highest in free energy of the top and the two states, with no tunnelling or count of equivalent paths. Only that atom vibrates, harmonically and as in rev-vdW-DF2, with modes under 50 cm⁻¹ raised to that. At a top it has the two modes across its own motion.", "°C": [200, 300, 400], "from the face to the deep state": {"route": "PET-MAD's route has 6 saddles, of which DFT tried the highest 1.", "inward": {"barrier_eV": {"rev-vdW-DF2": 6.2, "RPBE": 6.12, "BEEF-vdW": 6.02, "r²SCAN+rVV10": 6.26, "range": "0.24 eV, 4% of their mean size"}, "rev-vdW-DF2_zero_point_change_to_the_top_eV": -0.01, "rev-vdW-DF2_prefactor_at_300_°C_per_s": "2.3e+12", "log10_rate_constant_per_s": {"rev-vdW-DF2": [-53.7, -42.2, -34.0], "RPBE": [-53.0, -41.6, -33.5], "BEEF-vdW": [-52.0, -40.7, -32.7], "r²SCAN+rVV10": [-54.3, -42.6, -34.5], "range": [2.3, 1.9, 1.8]}}, "outward": {"no_single_barrier_or_rate": "On PET-MAD the route passes a minimum 3.1 eV under this state, at a depth of -1.9 Å, from which it has to climb 0.6 eV. If it is that deep, it would hold the atom, and the top's height wouldn't give the time that this way takes.", "top_over_this_state_eV": {"rev-vdW-DF2": 0.02, "RPBE": -0.03, "BEEF-vdW": -0.02, "r²SCAN+rVV10": 0.04, "range": "0.07 eV, of values near zero"}}, "top_in_rev-vdW-DF2": {"depth_Å": 3.26, "height_over_the_clean_face's_outermost_atoms_Å": -3.3, "nearest_neighbours_Å": {"Ir": [2.02, 2.1, 2.12, 2.13]}, "nearest_other_guest_Å": 5.81, "bader_charge_e": -0.62, "largest_move_of_a_film_atom_Å": 0.92, "strain_energy_of_the_film_without_its_guests_on_the_structures_mesh_eV": 4.0, "wavenumbers_cm-1": "358 393", "it_and_its_neighbours_Å": "F 0.00 0.00 -3.30; Ir 0.21 -0.22 -1.30; Ir -1.50 0.86 -4.48; Ir 1.53 0.86 -4.48; Ir 0.02 -1.76 -4.48; F 2.64 1.66 2.04; F -1.49 -0.82 2.26; F 1.34 -0.80 2.54; F -2.69 1.61 2.04; F -0.04 -3.19 2.04"}, "minima_on_its_two_sides_in_rev-vdW-DF2": {"outer": {"is": "with one of the film's atoms moved by over 1.5 Å", "depth_Å": 1.89, "eV_against_the_top_on_the_structures_mesh": -1.72}, "inner": {"is": "deep", "depth_Å": 3.35, "eV_against_the_top_on_the_structures_mesh": -0.04}}}}, "doubts": ["Some of these results are doubtful; see the notes after them."], "notes_on_the_results": {"doubts": ["The top before the deep state is mainly a motion of other atoms than the one that goes in, so its prefactors are rough."]}, "run_times": ["rev-vdW-DF2 single points on a crystal at several volumes in VASP (1 atoms): 359 s on 16 vCPUs (AMD EPYC).", "RPBE single points on a crystal at several volumes in VASP (1 atoms): 35 s on 16 vCPUs (AMD EPYC).", "BEEF-vdW single points on a crystal at several volumes in VASP (1 atoms): 226 s on 16 vCPUs (Intel Xeon).", "r²SCAN+rVV10 single points on a crystal at several volumes in VASP (1 atoms): 80 s on 16 vCPUs (AMD EPYC).", "a search with the learned potential PET-MAD, 8 runs (54 to 60 atoms): 18 to 9,195 s each on 16 vCPUs (AMD EPYC, Intel Xeon).", "rev-vdW-DF2 relaxation of a slab in VASP, with the learned potential PET-MAD choosing the steps, 19 runs (54 to 60 atoms): 577 to 8,530 s each on 16 vCPUs (AMD EPYC, Intel Xeon).", "rev-vdW-DF2 single point on a slab in VASP, with Bader's charges by critic2, 7 runs (54 to 60 atoms): 440 to 1,031 s each on 16 vCPUs (AMD EPYC, Intel Xeon).", "RPBE, BEEF-vdW and r²SCAN+rVV10 single points on a slab in VASP, 4 runs (54 to 60 atoms): 1,886 to 3,291 s each on 16 vCPUs (AMD EPYC, Intel Xeon).", "rev-vdW-DF2 test for spin in VASP (54 atoms): 1,408 s on 16 vCPUs (AMD EPYC).", "rev-vdW-DF2 test for spin, force constants of a guest, and single point without it in VASP, 3 runs (60 atoms): 3,334 to 3,617 s each on 16 vCPUs (AMD EPYC).", "rev-vdW-DF2 search for a saddle in VASP, with the learned potential PET-MAD choosing the steps (60 atoms): 1,494 s on 16 vCPUs (AMD EPYC).", "rev-vdW-DF2 relaxations from a saddle's two sides in VASP, with the learned potential PET-MAD choosing the steps (60 atoms): 2,783 s on 16 vCPUs (Intel Xeon).", "rev-vdW-DF2 relaxation of a molecule, and its single points in four functionals, in VASP, 2 runs (2 atoms): 132 to 278 s each on 16 vCPUs (AMD EPYC, Intel Xeon)."]}